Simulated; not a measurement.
{"formula": "CrRuAs", "space_group": "Pnma", "property": "altermagnetism and spin splitting", "method": {"name": "r²SCAN", "program": "dft", "known_error": "Its classing of a given order agreed with a second analysis for all 137 antiferromagnets in our tests, so it is as sure as the calculated order and structure."}, "notes": ["The remaining notes are on the crystal's structure and ground state.", "r²SCAN can give a metal moments that are too large, or that the real one lacks, and can choose the wrong order.", "r²SCAN's large moments on Cr made several metals' volumes over 5% too large in our tests."], "caution": "The crystal's structure or ground state is in some doubt; see the notes after the results.", "values": {"is_altermagnet": false, "largest_spin_moment_within_a_sphere_μB": 3.28, "best_other_order_less_best_altermagnet_meV_per_magnetic_atom": -108}, "structure": {"cell": {"a": 6.324, "b": 3.93, "c": 7.167}, "sites": [["Cr", "4c", 0.0271, 0.25, 0.1822], ["Ru", "4c", 0.1466, 0.25, 0.5625], ["As", "4c", 0.266, 0.25, 0.8796]], "relaxed_in": "r²SCAN", "starting_structure": "a calculated one from the Open Quantum Materials Database"}, "ground_state": {"method": "r²SCAN", "program": "dft", "energy_above_hull_meV_per_atom": 0, "magnetic_order": "antiferromagnetic"}, "notes_on_the_results": {"notes": ["In the calculated order, spins are opposed in all of the Cr–Cr pairs at 3.29 Å and in all at 3.31 Å. The real crystal's pattern can be another.", "It isn't an altermagnet, since an inversion takes one spin's atoms to the other's, which makes the two spins' bands the same at every k-point. Of the orders that were searched, the best altermagnet lies 108 meV per Cr higher. That compares the best order of each sort on the structure and k-points of the search's rougher runs, and so leaves out what each gains by relaxing.", "The remaining notes are on the crystal's structure and ground state.", "The ground state's bands, in r²SCAN, touch or overlap only slightly, and that functional can close a real gap."]}}